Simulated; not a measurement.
{"material": "amorphous GaScO₃ on InAs", "family": "amorphous insulators on silicon, germanium and other cubic channels", "design": {"channel": "InAs", "host": "Sc", "guest": "Ga", "share": 0.5, "nitrogen": 0}, "what": "one periodic stack of amorphous GaScO₃ and InAs(001), with two interfaces", "formula": "Ga34In48Sc34As40O114", "method": "A stack is periodic, with two abrupt interfaces on InAs(001), and has no native oxide, interlayer, hydrogen or fixed charge. Both of the channel's faces end in In. The insulator has just enough extra anions to take the electrons of the faces' cut bonds. The insulator was melted and quenched between the faces by the learned potential PET-MAD, with every mass set to 25 u, under restraints that keep the channel whole, its back bonds free of anions, the anions apart and the film unpolarised. Then r²SCAN relaxed it for up to about eight steps at one k-point, with the channel's inner planes held, and lined up the two sides by the potentials at their atoms. The insulator's edges are medians over 6 cells of the glass alone, which PET-MAD quenched and r²SCAN relaxed. They are from PBE0 with 1/ε∞ of exact exchange, in one snapshot of PET-MAD's zero-point and 300 K vibrations. The channel's edges are HSE06's at r²SCAN's lattice, with the valence edge raised as spin–orbit coupling raises r²SCAN's. The code is our DFT code, but for the channel's lattice and spin–orbit shift and the glass's ε∞, which are VASP's.", "check_against_measurements": {"summary": "This method failed its check, against internal photoemission from one group on 12 channels and photoemission from seven groups on silicon. Between channels, a change in the insulator's conduction edge over the channel's valence edge was 0.68 eV off (root mean square), where 0.5 was allowed and predicting no change gives 0.70. A change of insulator was 0.69 eV off for electrons, against 0.64, and 0.87 for holes, against 0.92. Without silica, both were about twice as far off as predicting no change. Against internal photoemission, the conduction edges of insulators other than silica lay 0.5 eV too low on silicon, on average, and 0.5 eV too high on germanium. Barriers for holes were 0.7 eV too high on average, and Al₂O₃'s and HfO₂'s on silicon 0.9 to 2.3 eV too high. Nine of the alloy channels weren't compared, SiGe among them. The channel's gap, which the barrier for electrons subtracts, is unchecked, as are the density, the permittivity and the bonds.", "properties": {}}, "caveats": ["The potential feels no long-range field, and it sets where the ions near the interface end up, and so the interface's dipole. Melting eight pairs again in r²SCAN moved their mean barriers by up to 0.7 eV, and the standard errors leave that out.", "A stack has a gap if r²SCAN gives it over 0.3 eV at its one k-point. The others are averaged in, and the mean is unsound if they are the majority.", "By our own rule, a cell is partly crystallised if its cations' strongest Bragg peak is over half a perfect crystal's. Glassy ones have 0.15 to 0.4 of it, and some lie between.", "The hybrid's gaps of these glasses can miss those of real films by about 2 eV either way. Silica's is 9.9 eV against a measured 8.9 (Afanas'ev and Stesmans, 2000)."], "this_stack": {"electron_barrier_ev": 2.514, "hole_barrier_ev": 2.683, "r2scan_gap_at_one_k_point_ev": 1.221}, "mean_of_all_stacks": {"electron_barrier_ev": 2.528, "hole_barrier_ev": 2.666, "percent_with_a_gap": 100.0}, "partly_crystallised": false, "strongest_bragg_peak_of_the_cations": 0.177, "mean_atom_of_the_channel_faces": {"bonds_to_insulator_anions": 2.375, "bonds_to_insulator_cations": 0.312, "bonds_along_the_face": 0.0, "share_with_under_four_bonds": 0.0}, "largest_force_left_ev_angstrom": 0.186, "quench_ps": 14.4, "structure_from_learned_potential": {"lattice_angstrom": [[12.219, 0.0, 0.0], [0.0, 12.219, 0.0], [0.0, 0.0, 33.215]], "sites_fractional": [["In", 0.03, 0.0322, 0.4417], ["In", 0.2177, 0.2569, 0.453], ["In", 0.9927, 0.5428, 0.4671], ["In", 0.2943, 0.7699, 0.4582], ["In", 0.5011, 0.9987, 0.4543], ["In", 0.7176, 0.2086, 0.4686], ["In", 0.5354, 0.5228, 0.4647], ["In", 0.7682, 0.7199, 0.4637], ["As", 0.1107, 0.4016, 0.4142], ["As", 0.3673, 0.1327, 0.4149], ["As", 0.1378, 0.8673, 0.4127], ["As", 0.3955, 0.626, 0.4146], ["As", 0.6258, 0.3653, 0.4195], ["As", 0.8662, 0.1378, 0.4109], ["As", 0.638, 0.8688, 0.4162], ["As", 0.872, 0.6169, 0.4066], ["In", 0.0028, 0.2604, 0.3674], ["In", 0.2548, 0.0036, 0.3664], ["In", 0.9998, 0.7502, 0.3665], ["In", 0.2548, 0.5041, 0.3686], ["In", 0.4988, 0.2519, 0.3687], ["In", 0.75, 0.9984, 0.3676], ["In", 0.5098, 0.7583, 0.3673], ["In", 0.7415, 0.488, 0.3672], ["As", 0.125, 0.125, 0.3219], ["As", 0.375, 0.375, 0.3219], ["As", 0.125, 0.625, 0.3219], ["As", 0.375, 0.875, 0.3219], ["As", 0.625, 0.125, 0.3219], ["As", 0.875, 0.375, 0.3219], ["As", 0.625, 0.625, 0.3219], ["As", 0.875, 0.875, 0.3219], ["In", 0.0, 0.0, 0.2759], ["In", 0.25, 0.25, 0.2759], ["In", 0.0, 0.5, 0.2759], ["In", 0.25, 0.75, 0.2759], ["In", 0.5, 0.0, 0.2759], ["In", 0.75, 0.25, 0.2759], ["In", 0.5, 0.5, 0.2759], ["In", 0.75, 0.75, 0.2759], ["As", 0.125, 0.375, 0.2299], ["As", 0.375, 0.125, 0.2299], ["As", 0.125, 0.875, 0.2299], ["As", 0.375, 0.625, 0.2299], ["As", 0.625, 0.375, 0.2299], ["As", 0.875, 0.125, 0.2299], ["As", 0.625, 0.875, 0.2299], ["As", 0.875, 0.625, 0.2299], ["In", 0.0, 0.25, 0.1839], ["In", 0.25, 0.0, 0.1839], ["In", 0.0, 0.75, 0.1839], ["In", 0.25, 0.5, 0.1839], ["In", 0.5, 0.25, 0.1839], ["In", 0.75, 0.0, 0.1839], ["In", 0.5, 0.75, 0.1839], ["In", 0.75, 0.5, 0.1839], ["As", 0.125, 0.125, 0.1379], ["As", 0.375, 0.375, 0.1379], ["As", 0.125, 0.625, 0.1379], ["As", 0.375, 0.875, 0.1379], ["As", 0.625, 0.125, 0.1379], ["As", 0.875, 0.375, 0.1379], ["As", 0.625, 0.625, 0.1379], ["As", 0.875, 0.875, 0.1379], ["In", 0.0043, 0.9933, 0.0909], ["In", 0.261, 0.2398, 0.0938], ["In", 0.0018, 0.499, 0.0921], ["In", 0.25, 0.7504, 0.0896], ["In", 0.5002, 0.998, 0.0898], ["In", 0.7505, 0.246, 0.0895], ["In", 0.5109, 0.495, 0.0897], ["In", 0.7496, 0.746, 0.09], ["As", 0.1386, 0.3703, 0.0522], ["As", 0.3741, 0.1211, 0.0422], ["As", 0.1258, 0.8716, 0.0401], ["As", 0.3868, 0.6263, 0.0427], ["As", 0.6291, 0.3676, 0.0383], ["As", 0.8817, 0.1184, 0.0438], ["As", 0.6214, 0.868, 0.0426], ["As", 0.8749, 0.6136, 0.0437], ["In", 0.0321, 0.2386, 0.005], ["In", 0.2381, 0.01, 0.9925], ["In", 0.9868, 0.75, 0.9979], ["In", 0.2879, 0.4648, 0.0077], ["In", 0.4934, 0.2466, 0.9919], ["In", 0.7728, 0.976, 0.0001], ["In", 0.4835, 0.7595, 0.9904], ["In", 0.7944, 0.4583, 0.9957], ["O", 0.1006, 0.513, 0.5156], ["O", 0.8068, 0.2043, 0.9148], ["Sc", 0.2789, 0.1623, 0.7518], ["O", 0.5313, 0.9278, 0.6495], ["O", 0.2085, 0.4837, 0.9542], ["Ga", 0.1508, 0.2017, 0.8236], ["Sc", 0.532, 0.9855, 0.9506], ["O", 0.0631, 0.2684, 0.5576], ["O", 0.2974, 0.9399, 0.6716], ["Ga", 0.1693, 0.1239, 0.9135], ["O", 0.1055, 0.7882, 0.8679], ["O", 0.1082, 0.1478, 0.4838], ["Sc", 0.6359, 0.4841, 0.6781], ["Ga", 0.7677, 0.0356, 0.8105], ["Sc", 0.4031, 0.5875, 0.6747], ["O", 0.1896, 0.7332, 0.5068], ["Ga", 0.5869, 0.3884, 0.8592], ["Sc", 0.9706, 0.1181, 0.5232], ["O", 0.779, 0.4476, 0.933], ["Sc", 0.9441, 0.4605, 0.7328], ["O", 0.9658, 0.7238, 0.6495], ["O", 0.2053, 0.6952, 0.8082], ["O", 0.6734, 0.0729, 0.7674], ["O", 0.3731, 0.1102, 0.5369], ["O", 0.3998, 0.7414, 0.6539], ["O", 0.0173, 0.6683, 0.9445], ["Ga", 0.1054, 0.4136, 0.8712], ["Ga", 0.7086, 0.1822, 0.7327], ["Ga", 0.9938, 0.6934, 0.5945], ["O", 0.672, 0.5143, 0.5722], ["Ga", 0.7905, 0.6461, 0.7186], ["O", 0.6921, 0.0491, 0.8599], ["Sc", 0.4963, 0.8133, 0.6026], ["O", 0.6176, 0.8135, 0.8531], ["Ga", 0.5671, 0.6282, 0.7652], ["O", 0.3599, 0.6037, 0.8657], ["O", 0.9515, 0.398, 0.8705], ["O", 0.1493, 0.6708, 0.5956], ["Ga", 0.9913, 0.4075, 0.5481], ["Ga", 0.089, 0.9471, 0.579], ["O", 0.6835, 0.8177, 0.5952], ["Ga", 0.1521, 0.6056, 0.9325], ["O", 0.6546, 0.3033, 0.5229], ["O", 0.4955, 0.3842, 0.7008], ["O", 0.515, 0.9311, 0.5596], ["O", 0.5799, 0.4869, 0.7815], ["O", 0.248, 0.7195, 0.9257], ["Sc", 0.3318, 0.8637, 0.919], ["O", 0.4485, 0.1952, 0.7451], ["O", 0.7868, 0.0392, 0.5582], ["O", 0.2249, 0.9856, 0.9296], ["O", 0.1866, 0.989, 0.5403], ["Ga", 0.6968, 0.8456, 0.7475], ["O", 0.2252, 0.5485, 0.6652], ["O", 0.4325, 0.5137, 0.5135], ["Ga", 0.1645, 0.504, 0.6146], ["Sc", 0.8592, 0.4977, 0.6256], ["O", 0.2694, 0.5113, 0.5702], ["O", 0.1051, 0.568, 0.8794], ["O", 0.4572, 0.3625, 0.8292], ["O", 0.487, 0.7786, 0.9287], ["O", 0.9373, 0.705, 0.4877], ["Ga", 0.8351, 0.2521, 0.6593], ["O", 0.7199, 0.3819, 0.8341], ["Sc", 0.9041, 0.3242, 0.9221], ["O", 0.4193, 0.1496, 0.6533], ["Sc", 0.9744, 0.6953, 0.8829], ["O", 0.5283, 0.6778, 0.5698], ["Ga", 0.5673, 0.9552, 0.8573], ["O", 0.6866, 0.936, 0.9448], ["Ga", 0.0774, 0.7803, 0.8131], ["Sc", 0.0353, 0.8201, 0.5035], ["O", 0.0113, 0.8211, 0.5624], ["O", 0.2704, 0.2985, 0.5105], ["O", 0.2636, 0.3991, 0.8754], ["O", 0.208, 0.138, 0.6063], ["O", 0.7591, 0.3804, 0.6526], ["O", 0.8466, 0.3668, 0.5752], ["O", 0.1158, 0.9135, 0.6305], ["Sc", 0.7813, 0.7591, 0.8319], ["O", 0.3014, 0.1846, 0.8138], ["O", 0.3651, 0.3456, 0.9701], ["O", 0.9944, 0.0662, 0.5812], ["O", 0.4704, 0.0064, 0.8972], ["O", 0.4491, 0.3486, 0.5655], ["O", 0.9677, 0.9687, 0.4956], ["Sc", 0.3563, 0.9441, 0.5408], ["Sc", 0.502, 0.0384, 0.765], ["O", 0.8699, 0.4467, 0.7866], ["O", 0.9007, 0.4402, 0.5034], ["O", 0.3248, 0.5114, 0.7874], ["Ga", 0.2583, 0.3399, 0.9275], ["O", 0.6182, 0.1629, 0.6866], ["Sc", 0.7496, 0.4386, 0.528], ["O", 0.937, 0.6338, 0.73], ["O", 0.5824, 0.5293, 0.8818], ["O", 0.3071, 0.1975, 0.9069], ["O", 0.752, 0.4937, 0.7253], ["O", 0.1961, 0.1642, 0.6935], ["Sc", 0.5711, 0.0811, 0.6365], ["Sc", 0.1665, 0.3849, 0.6939], ["O", 0.7125, 0.802, 0.5139], ["Sc", 0.2223, 0.8858, 0.7331], ["O", 0.4739, 0.6901, 0.8011], ["O", 0.8663, 0.8502, 0.9747], ["Ga", 0.3577, 0.4714, 0.8428], ["Ga", 0.1846, 0.6166, 0.542], ["O", 0.3967, 0.9164, 0.978], ["Ga", 0.7137, 0.5646, 0.9075], ["O", 0.5979, 0.0976, 0.4927], ["Sc", 0.5108, 0.5146, 0.577], ["O", 0.1366, 0.7847, 0.6939], ["Sc", 0.4418, 0.8638, 0.6953], ["O", 0.1294, 0.1393, 0.9697], ["O", 0.7043, 0.6773, 0.9428], ["Ga", 0.2425, 0.7087, 0.8659], ["Sc", 0.7917, 0.7657, 0.6393], ["O", 0.7043, 0.6948, 0.7675], ["O", 0.7491, 0.6081, 0.6604], ["O", 0.9781, 0.4927, 0.6706], ["O", 0.3323, 0.7641, 0.7362], ["Sc", 0.0643, 0.6307, 0.6928], ["O", 0.7785, 0.149, 0.6248], ["O", 0.1256, 0.3571, 0.816], ["O", 0.8434, 0.2052, 0.5124], ["Ga", 0.1971, 0.4317, 0.775], ["Sc", 0.7513, 0.2126, 0.5658], ["O", 0.8122, 0.5963, 0.8637], ["O", 0.8456, 0.6547, 0.5885], ["O", 0.1076, 0.8952, 0.7801], ["O", 0.9214, 0.3483, 0.9817], ["Sc", 0.69, 0.6804, 0.5569], ["Ga", 0.0174, 0.0155, 0.7752], ["O", 0.5302, 0.6097, 0.7116], ["O", 0.7701, 0.7968, 0.7019], ["Ga", 0.3384, 0.4109, 0.5353], ["O", 0.8714, 0.918, 0.6395], ["O", 0.4859, 0.0418, 0.822], ["O", 0.8449, 0.8037, 0.886], ["O", 0.557, 0.8933, 0.7383], ["O", 0.587, 0.1405, 0.9546], ["O", 0.6842, 0.58, 0.4935], ["O", 0.3416, 0.0025, 0.7448], ["Sc", 0.671, 0.9314, 0.5453], ["Ga", 0.0912, 0.2387, 0.6128], ["Ga", 0.4848, 0.2375, 0.6922], ["O", 0.8452, 0.2013, 0.7117], ["Sc", 0.5073, 0.2106, 0.54], ["O", 0.1139, 0.1381, 0.7719], ["Sc", 0.4129, 0.1663, 0.8611], ["O", 0.1677, 0.3583, 0.6328], ["Sc", 0.2199, 0.1572, 0.5429], ["Ga", 0.8625, 0.0321, 0.6065], ["O", 0.5619, 0.2477, 0.8809], ["Sc", 0.2438, 0.8046, 0.6356], ["O", 0.104, 0.313, 0.9166], ["Ga", 0.7675, 0.8097, 0.9332], ["O", 0.3853, 0.8952, 0.4835], ["O", 0.5962, 0.1551, 0.5832], ["Sc", 0.4777, 0.3633, 0.7642], ["O", 0.6442, 0.2998, 0.7569], ["Sc", 0.4905, 0.708, 0.8704], ["Sc", 0.0062, 0.8811, 0.6734], ["O", 0.3302, 0.8442, 0.5878], ["O", 0.7705, 0.8891, 0.7932], ["O", 0.118, 0.5123, 0.7375], ["O", 0.0178, 0.5065, 0.5917], ["Sc", 0.026, 0.1688, 0.7098], ["O", 0.504, 0.5206, 0.637], ["O", 0.9418, 0.7223, 0.8197], ["O", 0.0163, 0.9981, 0.7171], ["O", 0.9841, 0.211, 0.6501], ["Ga", 0.276, 0.0893, 0.6547], ["Ga", 0.6722, 0.1621, 0.9031], ["O", 0.1006, 0.1233, 0.8649], ["Ga", 0.8489, 0.462, 0.8407], ["O", 0.2745, 0.3378, 0.74], ["Ga", 0.3347, 0.6754, 0.7823], ["Ga", 0.7185, 0.4205, 0.7757], ["O", 0.0381, 0.3245, 0.7228], ["O", 0.3603, 0.8134, 0.8628], ["O", 0.9044, 0.079, 0.7993]]}, "structure_after_r2scan": {"lattice_angstrom": [[12.219, 0.0, 0.0], [0.0, 12.219, 0.0], [0.0, 0.0, 33.215]], "sites_fractional": [["In", 0.0218, 0.0389, 0.4445], ["In", 0.2097, 0.2645, 0.4559], ["In", 0.98, 0.5541, 0.4746], ["In", 0.2776, 0.7756, 0.4612], ["In", 0.4856, 0.9964, 0.4514], ["In", 0.7017, 0.2089, 0.4703], ["In", 0.5186, 0.5268, 0.4665], ["In", 0.7555, 0.7216, 0.4705], ["As", 0.1001, 0.4032, 0.4154], ["As", 0.3592, 0.1388, 0.4154], ["As", 0.1288, 0.8739, 0.4134], ["As", 0.3817, 0.6309, 0.4165], ["As", 0.6161, 0.3676, 0.4209], ["As", 0.8589, 0.1421, 0.4119], ["As", 0.6314, 0.8668, 0.4174], ["As", 0.8648, 0.6218, 0.4118], ["In", 0.0015, 0.2582, 0.368], ["In", 0.2525, 0.0027, 0.367], ["In", 0.9953, 0.7468, 0.3681], ["In", 0.249, 0.4993, 0.3699], ["In", 0.4975, 0.2511, 0.3688], ["In", 0.7484, 0.9966, 0.3689], ["In", 0.5051, 0.7542, 0.3683], ["In", 0.742, 0.4881, 0.3694], ["As", 0.125, 0.125, 0.3219], ["As", 0.375, 0.375, 0.3219], ["As", 0.125, 0.625, 0.3219], ["As", 0.375, 0.875, 0.3219], ["As", 0.625, 0.125, 0.3219], ["As", 0.875, 0.375, 0.3219], ["As", 0.625, 0.625, 0.3219], ["As", 0.875, 0.875, 0.3219], ["In", 0.0, 0.0, 0.2759], ["In", 0.25, 0.25, 0.2759], ["In", 0.0, 0.5, 0.2759], ["In", 0.25, 0.75, 0.2759], ["In", 0.5, 0.0, 0.2759], ["In", 0.75, 0.25, 0.2759], ["In", 0.5, 0.5, 0.2759], ["In", 0.75, 0.75, 0.2759], ["As", 0.125, 0.375, 0.2299], ["As", 0.375, 0.125, 0.2299], ["As", 0.125, 0.875, 0.2299], ["As", 0.375, 0.625, 0.2299], ["As", 0.625, 0.375, 0.2299], ["As", 0.875, 0.125, 0.2299], ["As", 0.625, 0.875, 0.2299], ["As", 0.875, 0.625, 0.2299], ["In", 0.0, 0.25, 0.1839], ["In", 0.25, 0.0, 0.1839], ["In", 0.0, 0.75, 0.1839], ["In", 0.25, 0.5, 0.1839], ["In", 0.5, 0.25, 0.1839], ["In", 0.75, 0.0, 0.1839], ["In", 0.5, 0.75, 0.1839], ["In", 0.75, 0.5, 0.1839], ["As", 0.125, 0.125, 0.1379], ["As", 0.375, 0.375, 0.1379], ["As", 0.125, 0.625, 0.1379], ["As", 0.375, 0.875, 0.1379], ["As", 0.625, 0.125, 0.1379], ["As", 0.875, 0.375, 0.1379], ["As", 0.625, 0.625, 0.1379], ["As", 0.875, 0.875, 0.1379], ["In", 0.999, 0.0007, 0.0902], ["In", 0.256, 0.2436, 0.0925], ["In", 0.0027, 0.4977, 0.0927], ["In", 0.2549, 0.748, 0.0898], ["In", 0.5008, 0.9968, 0.0906], ["In", 0.7564, 0.2406, 0.0897], ["In", 0.5067, 0.4968, 0.0917], ["In", 0.7512, 0.7468, 0.0923], ["As", 0.1382, 0.378, 0.0499], ["As", 0.3756, 0.1221, 0.0434], ["As", 0.126, 0.8723, 0.0436], ["As", 0.402, 0.6363, 0.0439], ["As", 0.6239, 0.3671, 0.0439], ["As", 0.8961, 0.1373, 0.041], ["As", 0.6262, 0.8679, 0.0459], ["As", 0.8771, 0.6199, 0.0467], ["In", 0.0463, 0.2761, 0.9898], ["In", 0.2359, 0.0106, 0.9971], ["In", 0.9864, 0.7578, 0.0007], ["In", 0.2874, 0.4874, 0.01], ["In", 0.4848, 0.2622, 0.9958], ["In", 0.7772, 0.9867, 0.0078], ["In", 0.5186, 0.7491, 0.9875], ["In", 0.7788, 0.4704, 0.0038], ["O", 0.1153, 0.535, 0.5101], ["O", 0.7784, 0.2043, 0.9209], ["Sc", 0.2509, 0.172, 0.7528], ["O", 0.5197, 0.9504, 0.6535], ["O", 0.2093, 0.5043, 0.9564], ["Ga", 0.1291, 0.207, 0.8277], ["Sc", 0.5277, 0.0011, 0.9643], ["O", 0.0418, 0.2714, 0.5607], ["O", 0.2924, 0.9651, 0.6683], ["Ga", 0.1758, 0.1198, 0.9178], ["O", 0.0834, 0.7928, 0.8682], ["O", 0.1, 0.1569, 0.4867], ["Sc", 0.6128, 0.5009, 0.6833], ["Ga", 0.7442, 0.0477, 0.8167], ["Sc", 0.3801, 0.6205, 0.6843], ["O", 0.1806, 0.7624, 0.5137], ["Ga", 0.5663, 0.404, 0.8635], ["Sc", 0.9596, 0.1305, 0.5257], ["O", 0.7334, 0.4609, 0.9421], ["Sc", 0.9241, 0.4766, 0.7394], ["O", 0.9536, 0.7403, 0.6574], ["O", 0.1956, 0.7465, 0.8025], ["O", 0.648, 0.0818, 0.7738], ["O", 0.356, 0.1165, 0.5414], ["O", 0.3857, 0.7671, 0.659], ["O", 0.0051, 0.676, 0.9475], ["Ga", 0.0808, 0.4149, 0.8794], ["Ga", 0.6886, 0.1899, 0.7386], ["Ga", 0.9699, 0.7228, 0.6013], ["O", 0.6457, 0.5243, 0.5755], ["Ga", 0.7722, 0.6584, 0.7268], ["O", 0.6668, 0.054, 0.8656], ["Sc", 0.4821, 0.8269, 0.6071], ["O", 0.5973, 0.8169, 0.8569], ["Ga", 0.5516, 0.6354, 0.7704], ["O", 0.3219, 0.6209, 0.8624], ["O", 0.9276, 0.3963, 0.8797], ["O", 0.1141, 0.6742, 0.5969], ["Ga", 0.9487, 0.3951, 0.5571], ["Ga", 0.0667, 0.9696, 0.5858], ["O", 0.6537, 0.8057, 0.6092], ["Ga", 0.1414, 0.617, 0.932], ["O", 0.6264, 0.3051, 0.523], ["O", 0.4858, 0.3913, 0.7095], ["O", 0.4973, 0.9359, 0.5609], ["O", 0.5634, 0.495, 0.7895], ["O", 0.2274, 0.7372, 0.9259], ["Sc", 0.3435, 0.8618, 0.927], ["O", 0.4244, 0.1979, 0.7499], ["O", 0.7406, 0.0376, 0.5657], ["O", 0.2355, 0.9867, 0.935], ["O", 0.1631, 0.003, 0.5455], ["Ga", 0.6751, 0.8589, 0.7545], ["O", 0.1976, 0.5703, 0.6688], ["O", 0.4159, 0.5238, 0.5152], ["Ga", 0.1411, 0.5187, 0.617], ["Sc", 0.8483, 0.5155, 0.6354], ["O", 0.2528, 0.5312, 0.5745], ["O", 0.0745, 0.5678, 0.8837], ["O", 0.433, 0.3734, 0.8353], ["O", 0.4643, 0.7376, 0.9298], ["O", 0.9253, 0.7181, 0.4941], ["Ga", 0.808, 0.2627, 0.6623], ["O", 0.7034, 0.3958, 0.8421], ["Sc", 0.8454, 0.3401, 0.9277], ["O", 0.4018, 0.1693, 0.6569], ["Sc", 0.9534, 0.6982, 0.8873], ["O", 0.5027, 0.6892, 0.5739], ["Ga", 0.5428, 0.9575, 0.864], ["O", 0.6791, 0.9471, 0.9546], ["Ga", 0.0443, 0.7891, 0.8148], ["Sc", 0.0212, 0.8361, 0.5104], ["O", 0.989, 0.8441, 0.5686], ["O", 0.2681, 0.3058, 0.5133], ["O", 0.2405, 0.4055, 0.8801], ["O", 0.1846, 0.1525, 0.6091], ["O", 0.7445, 0.3976, 0.6579], ["O", 0.8089, 0.3564, 0.5775], ["O", 0.0954, 0.9319, 0.6368], ["Sc", 0.7569, 0.7697, 0.8375], ["O", 0.2789, 0.2012, 0.8147], ["O", 0.3583, 0.3598, 0.9741], ["O", 0.9586, 0.0757, 0.5839], ["O", 0.4716, 0.981, 0.9111], ["O", 0.4181, 0.3699, 0.5721], ["O", 0.9542, 0.9811, 0.4981], ["Sc", 0.3375, 0.9493, 0.5429], ["Sc", 0.4751, 0.0436, 0.7736], ["O", 0.8552, 0.4603, 0.7947], ["O", 0.8835, 0.4553, 0.512], ["O", 0.2925, 0.5107, 0.7918], ["Ga", 0.2537, 0.3515, 0.9322], ["O", 0.5994, 0.1767, 0.6927], ["Sc", 0.7201, 0.4454, 0.5315], ["O", 0.9195, 0.6478, 0.7366], ["O", 0.5587, 0.5457, 0.8855], ["O", 0.3026, 0.2094, 0.9104], ["O", 0.7346, 0.5041, 0.7333], ["O", 0.1703, 0.1665, 0.6965], ["Sc", 0.562, 0.1006, 0.6399], ["Sc", 0.1362, 0.4096, 0.6965], ["O", 0.6936, 0.8041, 0.5202], ["Sc", 0.2104, 0.8602, 0.7516], ["O", 0.4517, 0.6921, 0.8044], ["O", 0.8627, 0.8581, 0.9806], ["Ga", 0.3263, 0.4806, 0.8463], ["Ga", 0.1698, 0.6365, 0.5446], ["O", 0.4091, 0.9, 0.985], ["Ga", 0.6843, 0.5827, 0.9149], ["O", 0.5988, 0.0759, 0.4912], ["Sc", 0.4831, 0.5303, 0.5846], ["O", 0.1197, 0.8083, 0.704], ["Sc", 0.4238, 0.8961, 0.6975], ["O", 0.1309, 0.138, 0.9725], ["O", 0.6822, 0.6957, 0.9523], ["Ga", 0.2283, 0.7465, 0.8676], ["Sc", 0.7697, 0.7774, 0.6486], ["O", 0.6854, 0.7063, 0.7755], ["O", 0.7376, 0.6187, 0.6694], ["O", 0.9695, 0.5076, 0.6774], ["O", 0.3176, 0.7309, 0.7347], ["Sc", 0.0499, 0.6501, 0.6995], ["O", 0.7485, 0.1553, 0.6294], ["O", 0.0989, 0.361, 0.8227], ["O", 0.8211, 0.1996, 0.5155], ["Ga", 0.1653, 0.428, 0.7788], ["Sc", 0.7211, 0.213, 0.5679], ["O", 0.7933, 0.6036, 0.874], ["O", 0.8301, 0.6656, 0.5972], ["O", 0.0683, 0.9082, 0.7837], ["O", 0.8982, 0.3581, 0.9839], ["Sc", 0.6682, 0.6925, 0.566], ["Ga", 0.9847, 0.032, 0.778], ["O", 0.5215, 0.6178, 0.717], ["O", 0.7517, 0.8093, 0.7103], ["Ga", 0.3132, 0.4323, 0.5373], ["O", 0.852, 0.9271, 0.6448], ["O", 0.4598, 0.0553, 0.832], ["O", 0.8261, 0.8107, 0.892], ["O", 0.5353, 0.905, 0.7448], ["O", 0.5688, 0.1578, 0.9576], ["O", 0.6683, 0.5776, 0.4938], ["O", 0.323, 0.9886, 0.7494], ["Sc", 0.6378, 0.954, 0.5337], ["Ga", 0.0723, 0.2552, 0.6171], ["Ga", 0.4645, 0.2473, 0.6977], ["O", 0.8213, 0.2164, 0.7155], ["Sc", 0.473, 0.238, 0.5456], ["O", 0.091, 0.1466, 0.7764], ["Sc", 0.3927, 0.2005, 0.8597], ["O", 0.1516, 0.3727, 0.6368], ["Sc", 0.2047, 0.1668, 0.5457], ["Ga", 0.8299, 0.0344, 0.6099], ["O", 0.5433, 0.262, 0.8838], ["Sc", 0.2308, 0.8321, 0.6408], ["O", 0.0988, 0.3274, 0.9295], ["Ga", 0.7599, 0.8245, 0.9404], ["O", 0.371, 0.9026, 0.4848], ["O", 0.5651, 0.1793, 0.587], ["Sc", 0.4716, 0.3665, 0.7699], ["O", 0.6297, 0.3047, 0.7675], ["Sc", 0.4703, 0.706, 0.8703], ["Sc", 0.9878, 0.8999, 0.6809], ["O", 0.3095, 0.8547, 0.5908], ["O", 0.7518, 0.901, 0.8], ["O", 0.0965, 0.5267, 0.7445], ["O", 0.9932, 0.4908, 0.5968], ["Sc", 0.0, 0.1853, 0.712], ["O", 0.4804, 0.5406, 0.6451], ["O", 0.9155, 0.7226, 0.8247], ["O", 0.9692, 0.0218, 0.7217], ["O", 0.9603, 0.2311, 0.653], ["Ga", 0.2587, 0.1093, 0.6562], ["Ga", 0.6449, 0.1672, 0.906], ["O", 0.0956, 0.1335, 0.8724], ["Ga", 0.834, 0.473, 0.8484], ["O", 0.2401, 0.3418, 0.7416], ["Ga", 0.3144, 0.6634, 0.7852], ["Ga", 0.7042, 0.4304, 0.7829], ["O", 0.0152, 0.3395, 0.7286], ["O", 0.354, 0.8316, 0.8667], ["O", 0.88, 0.0958, 0.8073]]}, "definitions": "The barrier for holes is the channel's valence edge less the insulator's, and that for electrons is the insulator's conduction edge less the channel's. By our own rule, the glass's valence edge passes over one filled level for every 20 anions, which in oxides usually puts it 0.2 to 0.7 eV under the highest, and with nitrogen can put it further. Its conduction edge passes over up to as many empty levels that are spread over fewer than ten atoms.", "run_times": ["r²SCAN and HSE06 on the channel's crystal in our DFT code (8 atoms): 52 s on 16 vCPUs (AMD EPYC).", "melt, quench and vibrations of the glass with PET-MAD, 6 runs (115 atoms): 1,742 to 2,979 s each on 4 vCPUs (AMD EPYC, Intel Xeon).", "r²SCAN relaxation of the glass in our DFT code, 6 runs (115 atoms): 110 to 466 s each on 16 vCPUs (AMD EPYC, Intel Xeon).", "levels of the glass in our DFT code, once with HSE06 and twice with dielectric-dependent PBE0, 6 runs (115 atoms): 327 to 579 s each on 16 vCPUs (AMD EPYC).", "melt and quench of the insulator on the channel with PET-MAD, 10 runs (270 atoms): 795 to 1,734 s each on 16 vCPUs (AMD EPYC, Intel Xeon).", "r²SCAN relaxation of the stack in our DFT code, 10 runs (270 atoms): 288 to 1,091 s each on 16 vCPUs (AMD EPYC, Intel Xeon)."]}